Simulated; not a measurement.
{"film": "amorphous In–Ga oxide (In:Ga = 1:1)", "defect": "an oxygen vacancy", "method": "Plane-wave PAW DFT in VASP 6.6.1, with the potentials In_d, Ga_d_GW, Zn, O and H, at 450 eV, in a periodic amorphous cell of about 72 metal atoms, made self-consistent at the one k-point (¼, ¼, ¼). Each run begins with a rough one in PBEsol, which in a charged cell gives a BRMIX warning, as it starts from neutral atoms. Every run is a single point at a structure that r²SCAN relaxed in our DFT code, in a cell that a learned potential had quenched. A defect's structure is a minimum from a search about one site. It needn't be the lowest there, nor its charge the stable one. The cell has one defect for about 100 O, and a uniform background cancels any charge. Its O are matched to the perfect film's by the least movement, which also names any vacant site, and a distance from the defect is from the nearest of that site and its H. r²SCAN and LAK are meta-GGAs, and HSE06 is a screened hybrid. A quadrupole coupling, as NMR sees it, is C_Q = eQV_zz/h, where V_zz is the largest principal value in size of the electric field gradient at the nucleus, with the atoms at rest and no spin. η is that tensor's asymmetry, from 0 to 1, and near 1 the sign of C_Q means little. Q is 2.85783 for ²H, −25.58 for ¹⁷O, 772 for ¹¹⁵In, 107 for ⁷¹Ga and 122 for ⁶⁷Zn, in mb (Pyykkö, Mol. Phys. 116, 1328, 2018), the last good to 8%. The cores are frozen, so their polarisation is left out. The atoms described are any H, any hydroxyl's O, the nearest metal to any H on metal and, where electrons are trapped, the nearby metal or pair of metals whose spheres gain most s electrons in r²SCAN. Beside an H, those must also match the metals that hold the electrons in our DFT code. If that leaves no O or no metal, the most changed one is added, which is that within 4 Å whose 1s level the defect moves most, up or down. In, Ga and Zn count as bonded to O within 2.65, 2.35 and 2.5 Å, and to H within 2.45, 2.2 and 2.25, and H to O within 1.3.", "film's_making": "The film is modelled by 8 cubic, periodic and stoichiometric cells of 180 atoms, with no surface and no hydrogen of their own. A learned potential cooled each from a melt, at 10 K/ps from 1,900 to 700 K, at no pressure. r²SCAN relaxed the cells to zero pressure, though a cube keeps a shear stress of about 1 GPa, and aged them: it put a vacancy (neutral, and +2) or a proton at each O, or a hydride beside each metal atom, relaxed, undid that and relaxed again, and kept any form that was over 0.04 eV lower with no O–O or metal–metal bond. A wider search can still find lower ones. A sputtered or ALD film isn't made so, and its structure may differ.", "known_errors": "Against PySCF's r²SCAN with all electrons in 11 small molecules, the gradients at In, Ga and Zn were on average 10 to 12% too small with the usual potentials, and 2 to 4% with semicore ones, which free the next s and p shells. With either they were about 4% too small at O, and 3% too large at H. In four cells of amorphous InGaZnO₄, semicore potentials raised In's by 10%, Ga's by 9% and Zn's by 4%. No value here is corrected for that. In five defects' cells with the usual potentials, a cutoff of 600 eV or four k-points moved an element's in r²SCAN by under 1% on average. No larger cell was tried, and no second code has repeated a film.", "lab_check": "Against seven measured couplings of Zn, Ga and O in crystalline oxides and hydroxides, r²SCAN's median miss was 20%, which misses our bar of 15%, LAK's 20% and HSE06's 18%. r²SCAN's were 20 to 26% too small at three Ga, 43% at the one Zn, and up to 17% too large at three O. With semicore potentials, which we tried afterwards, its median miss was 18%. We found none at In or H, or in a film.", "series": "Quadrupole couplings: oxygen vacancies in amorphous In–Ga oxide (In:Ga = 1:1)", "cell": {"name": "cell 6, site 79", "atoms_with_no_defect": "In36 Ga36 O108", "side_Å": 13.23, "film's_density_g/cm³": 6.02}, "charge": "+2", "metals_about_the_vacant_site_in_the_perfect_film": "In3Ga", "atoms_within_4_Å_of_the_defect_or_described_below,_by_their_numbers_in_this_cell,_xyz_in_Å": "the vacant site: 0.00 0.00 0.00; O 117: 0.59 -0.26 2.06; In 8: 1.63 1.14 1.08; Ga 62: -0.04 -1.92 1.45; O 116: -0.63 -2.41 -0.26; In 29: -2.00 1.57 -0.68; O 168: -2.57 0.31 0.87; In 15: 0.38 -1.86 -2.06; O 119: -0.45 2.20 -1.91; O 137: 2.41 1.63 -0.80; O 129: 0.70 2.97 0.96; O 150: -1.62 -1.81 2.33; O 158: -0.93 -0.80 -3.17; O 165: 1.90 -0.60 -3.14; O 95: 2.09 -2.75 -1.51; O 163: 1.35 -3.07 1.74; In 28: 1.19 3.44 -1.16; In 35: -3.26 -1.79 0.99", "nuclei": [{"nucleus": "¹⁷O of atom 117", "is": "the most changed O within 4 Å", "neighbours_(and_how_many_O_each_metal_has)": "Ga at 1.87 Å (4 O), In at 2.00 Å (4 O), In at 2.25 Å (5 O)", "from_the_defect_Å": 2.16, "in_the_perfect_film": "Ga at 1.92 Å (5 O), In at 2.08 Å (5 O), In at 2.10 Å (5 O)", "moved_from_there_Å": 0.52, "in_the_perfect_film_in_r²SCAN": {"C_Q_MHz": 4.35, "η": 0.63}, "C_Q_MHz": {"r²SCAN": 6.94, "LAK": 6.5, "HSE06": 7.18}, "η": {"r²SCAN": 0.28, "LAK": 0.28, "HSE06": 0.29}}, {"nucleus": "¹¹⁵In of atom 8", "is": "the most changed metal within 4 Å", "neighbours": "O at 2.00, 2.03, 2.06 and 2.09 Å; nearest metal Ga at 3.23 Å", "from_the_defect_Å": 2.26, "in_the_perfect_film": "O at 2.07, 2.08, 2.08, 2.17 and 2.17 Å; nearest metal Ga at 3.08 Å", "moved_from_there_Å": 0.12, "in_the_perfect_film_in_r²SCAN": {"C_Q_MHz": 232, "η": 0.49}, "C_Q_MHz": {"r²SCAN": -241, "LAK": -236, "HSE06": -258}, "η": {"r²SCAN": 0.88, "LAK": 0.87, "HSE06": 0.85}}], "other_atoms_within_4_Å": {"columns": "the atom (and its neighbours), its distance from the defect in Å, C_Q in MHz in the perfect film in r²SCAN, the same here in r²SCAN, LAK and HSE06, and η here in r²SCAN", "rows": ["Ga 62 (4 O, was 5 O) 2.41 -13.2 24.0 23.9 24.7 0.81", "O 116 (InGa2, was In2Ga2) 2.51 -2.29 3.81 3.61 3.96 0.66", "In 29 (4 O, was 5 O) 2.63 -180 259 255 273 0.28", "O 168 (In2Ga, was In2Ga2) 2.74 4.51 5.66 5.31 5.87 0.72", "In 15 (5 O) 2.80 272 444 436 471 0.97", "O 119 (In2Ga) 2.95 5.14 5.57 5.19 5.80 0.58", "O 137 (In2Ga) 3.02 4.66 4.99 4.64 5.21 0.50", "O 129 (In2Ga) 3.20 4.56 4.71 4.39 4.90 0.66", "O 150 (In2Ga) 3.36 -2.17 3.30 3.11 3.48 0.72", "O 158 (In3) 3.40 4.47 3.85 3.57 4.04 0.50", "O 165 (In3Ga) 3.72 2.58 4.13 3.76 4.39 0.67", "O 95 (In2Ga) 3.78 4.95 5.26 4.78 5.54 0.04", "O 163 (In3Ga, was In2Ga) 3.78 -3.09 -3.08 -2.87 -3.22 0.51", "In 28 (6 O) 3.82 -83 -77 -76 -82 0.45", "In 35 (5 O, was 6 O) 3.85 336 355 351 374 0.56"]}, "run_times": ["r²SCAN ground state, with core levels and field gradients, in VASP, 2 runs (179 to 180 atoms): 509 to 664 s each on 16 vCPUs (AMD EPYC).", "LAK ground state, with core levels and field gradients, in VASP (179 atoms): 1,086 s on 16 vCPUs (AMD EPYC).", "HSE06 ground state, with core levels and field gradients, in VASP (179 atoms): 2,140 s on 16 vCPUs (AMD EPYC)."]}